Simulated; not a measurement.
{"material": "amorphous Mg₀.₇Ba₀.₃O₁ on GaN", "family": "amorphous insulators on GaN and silicon carbide", "design": {"channel": "GaN", "host": "Mg", "guest": "Ba", "share": 0.3, "nitrogen": 0}, "what": "one cell of amorphous Mg₀.₇Ba₀.₃O₁", "formula": "Ba17Mg40O57", "method": "Quenched from the melt with the learned potential PET-MAD, which also gave the vibrations, and relaxed with its cell in r²SCAN (our DFT code). The gap with vibrations is from one snapshot, so its difference from the gap at rest is noisy. A gap is at Γ. It passes over one filled level for every 20 anions, and up to as many empty ones that are spread over fewer than ten atoms. The optical permittivity is from r²SCAN in VASP.", "check_against_measurements": {"summary": "Barriers for holes were compared with 18 photoemission values from three groups, mostly of simple oxides on GaN. A change of insulator within one group's values was 0.63 eV off, against 1.03 eV for predicting no change, but among the metal oxides alone it was hardly better than predicting no change. Barriers for electrons failed the same check (1.6 eV off, no better than no change), and oxynitrides, the interface's own dipole and the other properties are unchecked.", "properties": {"barrier for holes": {"bar": "missed, with an error in a change of 0.63 eV, where 0.5 was allowed and predicting no change gives 1.03", "least_change_taken_as_resolved": "0.65 eV"}}, "failed": {"barrier for electrons": "an error in a change of 1.63 eV, against a bar of 0.50 and 1.60 for predicting no change"}}, "known_limit": "Against 12 measured cases on GaN and SiC, ten of this method's conduction edges were within about 0.8 eV, as often high as low. MgO's was about 3 eV too low, and that of an oxide of Al and Ti 1.5 eV too high. So a change in the barrier for electrons between insulators was no better than predicting none.", "caveats": ["By our own rule, a cell is partly crystallised if its cations' strongest Bragg peak is over half a perfect crystal's. Glassy ones have 0.15 to 0.4 of it, and some lie between.", "The hybrid's gaps of these glasses can miss those of real films by about 2 eV either way. Silica's is 9.9 eV against a measured 8.9 (Afanas'ev and Stesmans, 2000), and MgO's barriers on GaN are 2.3 eV for holes and 0.1 for electrons, against a measured 1.2 and 2.8 (Supardan and colleagues, 2019)."], "quench_ps": 13.8, "partly_crystallised": false, "density_g_cm3": 3.824, "optical_permittivity_zz": 3.081, "gap_ev": {"r2scan": 2.576, "hse06": 3.476, "dielectric_dependent_pbe0": 4.82, "dielectric_dependent_pbe0_with_vibrations": 4.614}, "cations": {"Ba": {"anions_around": 5.235, "median_bond_angstrom": 2.656}, "Mg": {"anions_around": 4.25, "median_bond_angstrom": 1.998}}, "largest_force_left_ev_angstrom": 0.119, "structure_from_learned_potential": {"lattice_angstrom": [[12.226, 0.0, 0.0], [0.0, 12.226, 0.0], [0.0, 0.0, 12.226]], "sites_fractional": [["O", 0.9493, 0.6502, 0.9187], ["O", 0.3235, 0.7023, 0.0187], ["Mg", 0.2507, 0.6615, 0.162], ["O", 0.0832, 0.2963, 0.4835], ["Mg", 0.4702, 0.6934, 0.0968], ["Mg", 0.2743, 0.3417, 0.8363], ["Ba", 0.514, 0.1358, 0.6472], ["Mg", 0.7566, 0.005, 0.5401], ["O", 0.2767, 0.4989, 0.5993], ["Mg", 0.8323, 0.207, 0.7132], ["O", 0.5178, 0.5038, 0.6511], ["Mg", 0.0211, 0.5204, 0.8521], ["Mg", 0.2358, 0.6046, 0.4752], ["O", 0.9371, 0.84, 0.1051], ["O", 0.6497, 0.0842, 0.4406], ["Mg", 0.1267, 0.1749, 0.3753], ["Ba", 0.793, 0.3861, 0.9537], ["O", 0.1704, 0.4708, 0.8469], ["O", 0.964, 0.1403, 0.6472], ["Ba", 0.2242, 0.0245, 0.9147], ["O", 0.1928, 0.0074, 0.1281], ["Ba", 0.843, 0.0479, 0.0266], ["Mg", 0.4144, 0.6265, 0.6409], ["Mg", 0.9766, 0.0605, 0.804], ["Mg", 0.9415, 0.25, 0.5315], ["O", 0.9907, 0.4129, 0.969], ["Ba", 0.7306, 0.8175, 0.2174], ["Mg", 0.1611, 0.4098, 0.2551], ["O", 0.0932, 0.9739, 0.7111], ["O", 0.5908, 0.8047, 0.4103], ["Mg", 0.6744, 0.6555, 0.9788], ["O", 0.4598, 0.9632, 0.5433], ["O", 0.1478, 0.0351, 0.4637], ["Ba", 0.9652, 0.6189, 0.1255], ["O", 0.3347, 0.4031, 0.9729], ["O", 0.8864, 0.206, 0.8601], ["O", 0.3585, 0.7028, 0.5001], ["O", 0.1082, 0.8366, 0.9329], ["O", 0.8412, 0.694, 0.3652], ["Mg", 0.4071, 0.3874, 0.6171], ["Mg", 0.1704, 0.4295, 0.0061], ["Mg", 0.2199, 0.3814, 0.4836], ["Mg", 0.5422, 0.9718, 0.4021], ["Mg", 0.0285, 0.6589, 0.641], ["O", 0.5279, 0.7321, 0.6727], ["O", 0.8377, 0.218, 0.4063], ["Mg", 0.3656, 0.5618, 0.9513], ["O", 0.601, 0.7761, 0.0637], ["Mg", 0.6002, 0.4785, 0.5148], ["O", 0.0303, 0.0904, 0.9794], ["Mg", 0.797, 0.8461, 0.738], ["Ba", 0.643, 0.479, 0.21], ["Mg", 0.0195, 0.0113, 0.5673], ["O", 0.1545, 0.7769, 0.2152], ["O", 0.3589, 0.6224, 0.8013], ["O", 0.4022, 0.2994, 0.7519], ["O", 0.7164, 0.1238, 0.648], ["Mg", 0.8848, 0.0665, 0.3422], ["Ba", 0.2774, 0.8693, 0.6133], ["O", 0.3258, 0.8813, 0.8124], ["Mg", 0.2441, 0.7533, 0.8757], ["Mg", 0.7125, 0.2304, 0.5143], ["O", 0.8331, 0.2903, 0.1434], ["Ba", 0.0103, 0.8125, 0.3713], ["O", 0.9496, 0.5335, 0.7066], ["O", 0.4715, 0.04, 0.2771], ["O", 0.0814, 0.6495, 0.4912], ["Mg", 0.2262, 0.5646, 0.7364], ["O", 0.4651, 0.37, 0.2225], ["O", 0.7286, 0.5117, 0.7933], ["O", 0.7286, 0.5778, 0.5636], ["Mg", 0.0915, 0.1302, 0.1291], ["Ba", 0.5354, 0.4241, 0.8419], ["O", 0.7656, 0.5674, 0.0757], ["O", 0.2316, 0.26, 0.29], ["Ba", 0.34, 0.2505, 0.1133], ["O", 0.1725, 0.222, 0.8404], ["O", 0.9001, 0.9742, 0.4686], ["O", 0.9953, 0.4127, 0.2625], ["Mg", 0.0394, 0.2462, 0.9241], ["Mg", 0.6421, 0.6244, 0.7011], ["Ba", 0.9327, 0.5156, 0.4373], ["Mg", 0.8507, 0.6421, 0.795], ["Ba", 0.1879, 0.1752, 0.6442], ["Ba", 0.5033, 0.8032, 0.8629], ["Ba", 0.2863, 0.94, 0.2915], ["O", 0.4016, 0.6552, 0.238], ["O", 0.0078, 0.143, 0.2668], ["O", 0.5355, 0.5417, 0.384], ["Mg", 0.7373, 0.7279, 0.4858], ["Ba", 0.658, 0.1576, 0.247], ["O", 0.5779, 0.3176, 0.5162], ["O", 0.7178, 0.8596, 0.5968], ["Mg", 0.9451, 0.808, 0.9507], ["O", 0.2523, 0.4864, 0.3662], ["O", 0.8229, 0.3282, 0.6044], ["Mg", 0.9136, 0.2745, 0.2835], ["Mg", 0.0498, 0.8343, 0.7732], ["O", 0.1231, 0.2833, 0.0778], ["Ba", 0.4318, 0.2301, 0.3792], ["Mg", 0.9829, 0.3545, 0.1146], ["O", 0.3267, 0.2783, 0.535], ["O", 0.1728, 0.5217, 0.1343], ["Mg", 0.4002, 0.4991, 0.2979], ["Mg", 0.4746, 0.6908, 0.3861], ["O", 0.5258, 0.576, 0.9907], ["O", 0.1515, 0.7076, 0.7344], ["Mg", 0.5597, 0.8407, 0.5703], ["Mg", 0.1011, 0.8721, 0.0963], ["Mg", 0.8092, 0.4702, 0.6631], ["O", 0.8908, 0.926, 0.8482], ["O", 0.7156, 0.7288, 0.8257], ["O", 0.7855, 0.0164, 0.2283], ["O", 0.9242, 0.761, 0.6963]]}, "structure_after_r2scan": {"lattice_angstrom": [[12.562, -0.284, -0.038], [-0.284, 11.863, -0.032], [-0.038, -0.032, 12.3]], "sites_fractional": [["O", 0.9572, 0.656, 0.9295], ["O", 0.3262, 0.716, 0.006], ["Mg", 0.2553, 0.6869, 0.1506], ["O", 0.0808, 0.2367, 0.488], ["Mg", 0.4653, 0.6872, 0.086], ["Mg", 0.2592, 0.3573, 0.8318], ["Ba", 0.503, 0.1214, 0.6941], ["Mg", 0.7656, 0.0038, 0.5425], ["O", 0.2769, 0.501, 0.6162], ["Mg", 0.7919, 0.2031, 0.7232], ["O", 0.5108, 0.4678, 0.6199], ["Mg", 0.0304, 0.534, 0.8599], ["Mg", 0.2275, 0.5706, 0.4797], ["O", 0.9702, 0.8497, 0.1153], ["O", 0.6482, 0.1115, 0.5073], ["Mg", 0.1023, 0.1078, 0.3869], ["Ba", 0.7824, 0.3401, 0.951], ["O", 0.1822, 0.5056, 0.8593], ["O", 0.8778, 0.0849, 0.6305], ["Ba", 0.2151, 0.0549, 0.9047], ["O", 0.2168, 0.0354, 0.1082], ["Ba", 0.8802, 0.0436, 0.055], ["Mg", 0.4157, 0.6104, 0.6247], ["Mg", 0.9463, 0.0506, 0.7725], ["Mg", 0.9356, 0.2159, 0.5398], ["O", 0.0005, 0.4077, 0.967], ["Ba", 0.7107, 0.8152, 0.2607], ["Mg", 0.1436, 0.4464, 0.2399], ["O", 0.0746, 0.9913, 0.7068], ["O", 0.5634, 0.8363, 0.4051], ["Mg", 0.6574, 0.6532, 0.9782], ["O", 0.4658, 0.9556, 0.5709], ["O", 0.1156, 0.9684, 0.4675], ["Ba", 0.943, 0.6023, 0.1251], ["O", 0.3288, 0.4106, 0.9691], ["O", 0.8948, 0.1861, 0.8406], ["O", 0.3456, 0.6902, 0.4924], ["O", 0.1198, 0.8579, 0.9314], ["O", 0.8454, 0.6793, 0.3639], ["Mg", 0.3739, 0.38, 0.6197], ["Mg", 0.1746, 0.4496, 0.0166], ["Mg", 0.218, 0.3016, 0.4161], ["Mg", 0.5406, 0.9997, 0.4339], ["Mg", 0.0183, 0.6589, 0.6374], ["O", 0.5396, 0.7069, 0.6607], ["O", 0.8467, 0.1934, 0.4041], ["Mg", 0.3538, 0.5742, 0.9211], ["O", 0.61, 0.7468, 0.0967], ["Mg", 0.6145, 0.5078, 0.5004], ["O", 0.0361, 0.1707, 0.0309], ["Mg", 0.8087, 0.827, 0.7427], ["Ba", 0.6474, 0.5052, 0.2299], ["Mg", 0.9884, 0.9472, 0.5676], ["O", 0.1893, 0.812, 0.2176], ["O", 0.3497, 0.6612, 0.7802], ["O", 0.373, 0.2867, 0.7508], ["O", 0.6562, 0.2172, 0.7965], ["Mg", 0.8766, 0.0407, 0.3355], ["Ba", 0.2777, 0.8586, 0.6027], ["O", 0.3314, 0.9163, 0.8072], ["Mg", 0.2485, 0.7798, 0.8725], ["Mg", 0.7317, 0.2567, 0.4882], ["O", 0.8415, 0.2643, 0.1401], ["Ba", 0.037, 0.7942, 0.3512], ["O", 0.9422, 0.5425, 0.7279], ["O", 0.4944, 0.0819, 0.3069], ["O", 0.0777, 0.62, 0.4931], ["Mg", 0.2193, 0.5882, 0.7303], ["O", 0.4753, 0.3864, 0.2225], ["O", 0.7212, 0.4897, 0.7885], ["O", 0.7466, 0.5884, 0.5729], ["Mg", 0.1274, 0.155, 0.1651], ["Ba", 0.5362, 0.4037, 0.8308], ["O", 0.7625, 0.5455, 0.0214], ["O", 0.2243, 0.1763, 0.3077], ["Ba", 0.3508, 0.2664, 0.1145], ["O", 0.15, 0.2413, 0.8147], ["O", 0.8712, 0.9272, 0.4475], ["O", 0.9903, 0.4056, 0.2562], ["Mg", 0.0258, 0.2568, 0.8966], ["Mg", 0.6601, 0.6231, 0.7056], ["Ba", 0.9102, 0.4981, 0.4309], ["Mg", 0.8249, 0.5979, 0.8636], ["Ba", 0.2001, 0.1556, 0.6393], ["Ba", 0.4987, 0.8015, 0.839], ["Ba", 0.311, 0.9791, 0.2827], ["O", 0.3939, 0.6584, 0.2272], ["O", 0.0021, 0.1138, 0.2644], ["O", 0.5259, 0.5647, 0.3833], ["Mg", 0.813, 0.7542, 0.5157], ["Ba", 0.6674, 0.1759, 0.2343], ["O", 0.6743, 0.3798, 0.4088], ["O", 0.7193, 0.8626, 0.613], ["Mg", 0.968, 0.8115, 0.9632], ["O", 0.2515, 0.4564, 0.3571], ["O", 0.8288, 0.317, 0.6056], ["Mg", 0.9218, 0.2566, 0.2813], ["Mg", 0.0477, 0.8461, 0.7743], ["O", 0.1617, 0.3266, 0.1312], ["Ba", 0.4805, 0.2712, 0.3989], ["Mg", 0.9977, 0.3197, 0.1015], ["O", 0.3305, 0.2663, 0.5169], ["O", 0.1508, 0.5632, 0.1305], ["Mg", 0.397, 0.5085, 0.2952], ["Mg", 0.4567, 0.7097, 0.3787], ["O", 0.5099, 0.595, 0.9508], ["O", 0.1367, 0.7225, 0.7311], ["Mg", 0.5694, 0.8301, 0.5668], ["Mg", 0.1274, 0.8897, 0.0974], ["Mg", 0.814, 0.4684, 0.6679], ["O", 0.908, 0.9066, 0.8471], ["O", 0.7224, 0.7184, 0.8326], ["O", 0.7672, 0.0155, 0.2277], ["O", 0.9329, 0.7943, 0.6348]]}, "run_times": ["r²SCAN and HSE06 on the channel's crystal in our DFT code (4 atoms): 11 s on 16 vCPUs (Intel Xeon).", "melt, quench and vibrations of the glass with PET-MAD, 6 runs (114 atoms): 1,290 to 1,494 s each on 4 vCPUs (Intel Xeon).", "r²SCAN relaxation of the glass in our DFT code, 6 runs (114 atoms): 246 to 1,101 s each on 16 vCPUs (Intel Xeon).", "levels of the glass in our DFT code, once with HSE06 and twice with dielectric-dependent PBE0, 6 runs (114 atoms): 448 to 761 s each on 16 vCPUs (Intel Xeon).", "melt and quench of the insulator on the channel with PET-MAD, 10 runs (297 atoms): 540 to 1,644 s each on 16 vCPUs (AMD EPYC, Intel Xeon).", "r²SCAN relaxation of the stack in our DFT code, 10 runs (387 atoms): 394 to 1,120 s each on 16 vCPUs (Intel Xeon)."]}